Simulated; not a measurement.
{"formula": "PdCu5Si2", "space_group": "Immm", "property": "orbital make-up of the electronic states", "method": {"name": "r²SCAN, with Löwdin's projections of the states", "program": "our DFT code", "known_error": "In our tests on 61 crystals, our DFT code and VASP agreed within 0.05 eV on a centre and 1 point on a share nine times in ten, but another choice of orbitals often changes a share by 10 to 60% of itself, and typically moves a centre by 0.1 eV, or by 0.3 for an early metal's d and 0.7 for a metal's p."}, "notes": ["Our DFT code projects the states on free atoms' orbitals, made orthogonal by Löwdin's method, and our own script averages over energy, so counts and shares are approximate.", "A shell's centre is the mean energy of the middle 80% of its filled states, over all its element's atoms, and its marks are the means around their 10% and 90% points. Its count includes its share of the bonds, so a formally empty shell has one too.", "Energies are from the Fermi level, and states are counted down to −12 eV, or −17 for Si 3p. A shell may have gaps between its marks, so its centre is a mean and needn't be a level. Weight in a distant band can pull a mark far out, and the centre too.", "Densities of states are of both spins, and are converged to about 5%, except beside narrow peaks and in dips. Those at the Fermi level are averaged over about 0.1 eV, so beside a steep edge they take in its tail.", "The rest of the states lies in shells that aren't named, such as most elements' outer s, or in no orbital, as between the atoms. Most metals' empty p shells aren't projected on, so their neighbours' counts and shares take in part of that weight."], "structure": {"cell": {"a": 2.707, "b": 7.883, "c": 9.189}, "sites": [["Pd", "2a", 0, 0, 0], ["Cu", "2d", 0.5, 0, 0.5], ["Cu", "8l", 0, 0.221, 0.3647], ["Si", "4j", 0.5, 0, 0.2367]], "relaxed_in": "r²SCAN", "starting_structure": "a calculated one from the Alexandria database"}, "values": {"filled_shells": {"Pd 4d": {"electrons_per_atom": 9.3, "centre_eV": -3.62, "lower_mark_eV": -5.8, "upper_mark_eV": -1.6}, "Cu 3d": {"electrons_per_atom": 9.7, "centre_eV": -3.54, "lower_mark_eV": -5.1, "upper_mark_eV": -2.3}, "Si 3p": {"electrons_per_atom": 3.2, "centre_eV": -4.79, "lower_mark_eV": -8.4, "upper_mark_eV": -0.8}}, "states_at_the_fermi_level_per_eV_per_atom": 0.29, "mean_states_per_eV_per_atom_in_ranges_from_the_fermi_level": {"−1.5 to 0 eV": 0.37, "−0.3 to 0 eV": 0.29, "0 to 0.3 eV": 0.28, "0 to 1.5 eV": 0.23}, "shares_at_the_fermi_level_percent": {"Si 3p": 34, "Cu 3d": 23, "Pd 4d": 10, "the rest": 34}, "states_at_the_fermi_level_per_eV_per_atom_of_its_element": {"Pd 4d": 0.23, "Cu 3d": 0.11, "Si 3p": 0.4}}, "ground_state": {"method": "r²SCAN", "program": "our DFT code", "energy_above_hull_meV_per_atom": 79, "magnetic_order": "none"}, "notes_on_the_results": {"notes": ["Within 1.5 eV of the Fermi level the density of states, per eV and atom and averaged over about 0.1 eV, is highest (0.45) at the lower end of that range. Within 1.5 eV of the Fermi level it is lowest (0.16) at +1.15 eV."]}, "run_times": {"this_property": ["Our DFT code, r²SCAN single point with density of states (8 atoms, 14×14×14 k-mesh, 26×26×26 k-mesh for the density of states): 88 s on 16 vCPUs (AMD EPYC)."]}}